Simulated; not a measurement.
{"formula": "Eu5O4(SeO3)2Br3", "space_group": "C2/m", "property": "magnetic ground state among collinear orders", "method": {"name": "r²SCAN", "program": "dft", "known_error": "On compounds whose moments are Eu's in our tests, it told rightly whether a magnet has a net moment or is an antiferromagnet in 40 of 65, gave a net moment to 25 of the 51 antiferromagnets, and gave moments to all 6 that have no magnetic order. Its competing phases and elements may have used any of our builds. Put on one zero, their energies agreed within 0.13 meV per atom in nine of ten, but about one magnetic run in fifty ended in another state."}, "notes": ["The moments are spins alone, and a site's is that within a sphere whose radius is about 0.4 of its atom's shortest bond.", "A label such as Eu1 counts that element's sites, in the structure's order.", "r²SCAN puts Eu's filled 4f levels too high, which narrows the gap of a compound of divalent Eu or closes it, and its volume can be 5% too small. It also binds trivalent Eu too weakly, by about 0.6 eV for each Eu atom beyond its usual error, in our test against measurement.", "Beside the open 4f shell of trivalent Ce, Eu or Yb, the gap in r²SCAN usually opens at the 4f levels, and was 4 to 8 times too narrow in our tests on five oxides."], "caution": "Some of these results are doubtful; see the notes after them.", "structure": {"cell": {"a": 12.617, "b": 5.471, "c": 10.183, "beta": 87.46}, "sites": [["Eu", "2a", 0, 0, 0], ["Eu", "4i", 0.2943, 0, 0.8949], ["Eu", "4i", 0.3889, 0, 0.2342], ["Se", "4i", 0.0805, 0, 0.3015], ["Br", "2d", 0, 0.5, 0.5], ["Br", "4i", 0.182, 0, 0.6336], ["O", "4i", 0.2086, 0, 0.2516], ["O", "8j", 0.0433, 0.2381, 0.2003], ["O", "8j", 0.1471, 0.2524, 0.9423]], "relaxed_in": "r²SCAN", "starting_structure": "a guess, made by putting other elements into another crystal's structure, and relaxing or resizing it with learned potentials"}, "values": {"magnetic_order": "ferromagnetic", "kind_of_order_is_decided_in_this_method": false, "net_moment_μB_per_formula_unit": 30.0, "magnetisation_T": 1.0, "site_moments_μB": {"Eu1": 6.0, "Eu2": 5.98, "Eu3": 6.01, "Br1": -0.04, "O3": -0.18}, "list_of_orders": [{"order": "parallel spins", "energy_meV_per_magnetic_atom": 0}, {"order": "spins opposed in none of the Eu2–Eu2 pairs at 3.62 Å, none of the Eu2–Eu3 pairs at 3.71 Å, none of the Eu1–Eu2 pairs at 3.82 Å and all of the Eu3–Eu3 pairs at 6.21 Å", "energy_meV_per_magnetic_atom": 0.2}, {"order": "spins opposed in none of the Eu2–Eu2 pairs at 3.62 Å, none of the Eu2–Eu3 pairs at 3.71 Å, all of the Eu1–Eu2 pairs at 3.82 Å and none of the Eu3–Eu3 pairs at 6.21 Å", "energy_meV_per_magnetic_atom": 5.7}]}, "ground_state": {"method": "r²SCAN", "program": "dft", "energy_above_hull_meV_per_atom": 0}, "notes_on_the_results": {"notes": ["By their coarse meshes of k-points, the list's energies can be several meV off.", "One compound that might be among its lowest competing phases, Eu₂O₂(SeO₃) (structure by analogy, space group Aem2, with 32 atoms in its primitive cell), went uncalculated, so the energy above the hull may be too low.", "Its Eu has a moment of about 6 μB, which marks it as trivalent, or nearly so. The real trivalent ion has no moment in its ground state, since its orbital moment, which is left out here, cancels its spin. r²SCAN also puts its one empty majority-spin 4f level at or just above the Fermi level, which closes any real gap or makes it far too narrow.", "The magnetic order is undecided, since the lowest states are too close to rank with confidence. One of them has opposed spins and no net moment, and the values are for another. The pairs that Br bridges at over 140° are Eu–Br–Eu at 6.21 Å (180°).", "This is the lowest state found from 32 collinear starts. The list's distances and energies, per Eu, are from rougher runs with fewer k-points, on the structure relaxed from parallel spins. With the full k-points, and relaxed only where that promised a gain, the best other state lies 0.2 meV per Eu higher. The list leaves out further states, from +5.7 up."]}}